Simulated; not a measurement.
{"formula": "Tl2In2SnCl6", "space_group": "C2/m", "property": "electric field gradients and quadrupole couplings", "method": {"name": "r²SCAN+rVV10", "program": "dft", "known_error": "In our tests on 74 crystals, 83 quadrupole couplings of various elements lay typically 10% from the measured ones, and within 25% four times in five, though small ones can be far off."}, "notes": ["The gradients are for atoms at rest. Vzz is the tensor's principal value of largest size. A coupling is the size of eQVzz/h, for the isotope's tabulated quadrupole moment Q (Stone, IAEA, INDC(NDS)-0833, 2021). A site's number counts its element's sites in the structure's order.", "Spin–orbit coupling is left out, which can move the gradients at and beside Tl, In and Sn. In our tests it moved some heavy elements' by next to nothing, and Bi's in Bi₂Se₃ by over half.", "We haven't compared a gradient at Tl with measurement, so the known error doesn't cover it.", "The remaining notes are on the crystal's structure and ground state.", "Without spin–orbit coupling, the gap in r²SCAN+rVV10 of a halide of Tl or Pb is typically about 10% too narrow."], "caution": "Some of these results are doubtful; see the notes after them.", "values": {"sites": {"Tl": {"Vzz_1e21_V_per_m2": 4.13, "asymmetry": 0.34}, "In": {"Vzz_1e21_V_per_m2": 4.34, "asymmetry": 0.98, "isotope": "115In", "quadrupole_coupling_size_MHz": 80.9, "highest_NQR_line_MHz": 12.4}, "Sn": {"Vzz_1e21_V_per_m2": 1.31, "asymmetry": 0.38}, "Cl1": {"Vzz_1e21_V_per_m2": 2.68, "asymmetry": 0.21, "Vzz_axis": "towards a neighbouring Sn", "isotope": "35Cl", "quadrupole_coupling_size_MHz": 5.29, "highest_NQR_line_MHz": 2.67}, "Cl2": {"Vzz_1e21_V_per_m2": 3.04, "asymmetry": 0.88, "Vzz_axis": "towards a neighbouring Sn", "isotope": "35Cl", "quadrupole_coupling_size_MHz": 6.0, "highest_NQR_line_MHz": 3.36}}}, "structure": {"cell": {"a": 8.128, "b": 11.934, "c": 7.615, "beta": 103.86}, "sites": [["Tl", "4g", 0, 0.1968, 0], ["In", "4h", 0, 0.3591, 0.5], ["Sn", "2c", 0, 0, 0.5], ["Cl", "4i", 0.1832, 0, 0.2227], ["Cl", "8j", 0.2084, 0.1704, 0.6997]], "relaxed_in": "r²SCAN+rVV10", "starting_structure": "a calculated one from the Alexandria database"}, "ground_state": {"method": "r²SCAN+rVV10", "program": "dft", "energy_above_hull_meV_per_atom": 110, "magnetic_order": "none"}, "notes_on_the_results": {"notes": ["By Löwdin's projections, Cl1's p orbital along the axis of Vzz holds 1.79 electrons, and the two across it 1.83 each on average; Cl2's p orbital along the axis of Vzz holds 1.77 electrons, and the two across it 1.83 each on average. These counts move charge from anions to cations, so they compare only between sites with like neighbours, and to about 0.03 electron. In our tests an imbalance of under 0.2 electron followed the gradient poorly.", "Where the asymmetry is near 1, Vzz's sign and axis say little."]}, "run_times": {"this_property": ["r²SCAN+rVV10 single point with electric field gradients (11 atoms, 5×5×5 k-mesh): 11 s on 16 vCPUs (Intel Xeon).", "r²SCAN+rVV10 single point (11 atoms, 5×5×5 k-mesh): 14 s on 16 vCPUs (Intel Xeon).", "Together these used 6.7 vCPU-minutes."]}}